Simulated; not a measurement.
{"formula": "Hg3BeTe4", "space_group": "P-43m", "property": "band gap", "method": {"name": "HSE06, without phonons or spin–orbit coupling, but for the values that name the coupling", "program": "dft"}, "notes": ["The change that spin–orbit coupling makes to the gap is from HSE06 made self-consistent with it.", "In our tests on 16 gaps under 4 eV, HSE06 with the coupling was 0.2 eV narrower than measured on average, and it can be 1 eV narrower in an ionic crystal.", "The remaining notes are on the crystal's structure and ground state.", "The ground state's two gaps alone don't show whether spin–orbit coupling has inverted the bands."], "values": {"band_gap_eV": 0.93, "gap_type": "direct", "valence_top_at": "Γ", "conduction_bottom_at": "Γ", "least_direct_gap_eV": 0.93, "band_gap_with_spin_orbit_eV": 0.63, "least_direct_gap_with_spin_orbit_eV": 0.63}, "structure": {"cell": {"a": 6.295}, "sites": [["Hg", "3c", 0, 0.5, 0.5], ["Be", "1a", 0, 0, 0], ["Te", "4e", 0.227, 0.227, 0.227]], "relaxed_in": "r²SCAN+rVV10", "starting_structure": "a calculated one, made by putting other elements into a structure from the Materials Project or the Crystallography Open Database and relaxing it with the learned potential PET-OMat"}, "ground_state": {"method": "r²SCAN+rVV10", "program": "dft", "energy_above_hull_meV_per_atom": 28, "band_gap_eV": 0.52, "band_gap_with_spin_orbit_eV": 0.27, "magnetic_order": "none"}, "notes_on_the_results": {"on_the_method": {"known_error": "In our tests on 27 semiconductors to which it gave under 1 eV, HSE06 missed the measured gap by 0.2 eV on average."}}, "run_times": {"this_property": ["HSE06 single point with band energies (8 atoms, 54 k-points, bands at 1 k-point): 21 s on 16 vCPUs (AMD EPYC).", "HSE06+SOC single point (8 atoms, 54 k-points): 83 s on 16 vCPUs (AMD EPYC).", "HSE06+SOC single point with band energies (8 atoms, 54 k-points, bands at 2 k-points): 2.9 min on 32 vCPUs (AMD EPYC).", "Together these used 2.0 vCPU-hours."]}}